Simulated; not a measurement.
{"formula": "LaAg5F8", "space_group": "I-4m2", "property": "electronic permittivity and Born charges", "method": {"name": "HSE06 perturbation theory, with the ions held, on the structure from r²SCAN", "program": "dft", "known_error": "In our tests of HSE06 on 19 crystals without moments, the electronic permittivity was typically 2% from the measured one, and at worst 35% too low."}, "notes": ["The indices and the reflectance, at normal incidence, hold well below the gap and above the vibrations, and the polarisability is by Clausius and Mossotti's relation. A single permittivity is a mean over directions, and the single index and the reflectance follow from the mean electronic permittivity. The principal indices are listed lowest first, and the birefringence is their spread.", "Tensors have x along a and y in the plane of a and b, and a Born tensor is that of the atom at its site's listed position, with a row for each direction of the field. An element's sites are numbered in the structure's order.", "The structure's stability wasn't tested in HSE06.", "The remaining notes are on the crystal's structure and ground state.", "r²SCAN puts Cu's and Ag's filled d levels too high, so such a compound's gap is typically 1 to 2 eV too narrow, and can close."], "caution": "Some of these results are doubtful; see the notes after them.", "structure": {"cell": {"a": 7.572, "c": 7.46}, "sites": [["Ag", "2a", 0, 0, 0], ["Ag", "8i", 0.2474, 0, 0.3272], ["La", "2c", 0, 0.5, 0.25], ["F", "8i", 0.2014, 0, 0.6492], ["F", "8i", 0.3133, 0, 0.0197]], "relaxed_in": "r²SCAN", "starting_structure": "a calculated one from the Alexandria database"}, "values": {"electronic_permittivity": 2.94, "refractive_index": 1.72, "principal_refractive_indices": [1.712, 1.712, 1.724], "birefringence": 0.012, "reflectance_below_the_gap": 0.07, "electronic_polarisability_Å3_per_formula_unit": 20.1, "electronic_permittivity_tensor": [[2.93, 0, 0], [0, 2.93, 0], [0, 0, 2.97]], "born_charges_e": [{"site": "Ag1", "mean": 1.41, "tensor": [[1.62, 0, 0], [0, 1.62, 0], [0, 0, 0.99]]}, {"site": "Ag2", "mean": 1.35, "tensor": [[1.45, 0, -0.05], [0, 1.08, 0], [-0.02, 0, 1.51]]}, {"site": "La", "mean": 4.09, "tensor": [[3.89, 0, 0], [0, 3.89, 0], [0, 0, 4.5]]}, {"site": "F1", "mean": -1.39, "tensor": [[-1.74, 0, -0.05], [0, -1.19, 0], [-0.05, 0, -1.24]]}, {"site": "F2", "mean": -1.33, "tensor": [[-1.44, 0, 0.14], [0, -0.91, 0], [0.19, 0, -1.65]]}]}, "ground_state": {"method": "r²SCAN", "program": "dft", "energy_above_hull_meV_per_atom": 41, "magnetic_order": "none"}, "notes_on_the_results": {"notes": ["Where the gap without exact exchange is narrow or closed, as it is here, HSE06's electronic permittivity can be far off."]}, "run_times": {"this_property": ["HSE06 single point (14 atoms, 32 k-points): 29 s on 16 vCPUs (AMD EPYC).", "HSE06 DFPT permittivity and Born charges with their ground state (14 atoms, 32 k-points, further k-points of its own for the field's response): 1.8 min on 16 vCPUs (AMD EPYC).", "Together these used 37 vCPU-minutes."]}}